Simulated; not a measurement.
{"subject": "Diffusion of one Hf adatom on Rh(111)", "series": ["Adatoms on Rh(111), in which the adatom changes", "Hf adatoms on metals' close-packed faces, in which the substrate's metal changes"], "substrate": "The cell has Rh₆₄ and one adatom, in 10.69 × 10.69 Å at 60°, and is 22.1 Å high. It was cut from the fcc crystal (a = 3.780 Å in PBEsol), with close-packed rows along x, and its lowest 32 atoms are held. The clean slab was relaxed in each semilocal method, also from one random shake, which found nothing lower by over 0.02 eV. No other reconstruction was tried, whatever the real face does.", "method": {"PBEsol": "Plane-wave PAW in the DFT code, with a cutoff of 420 eV (the middle of a smooth one), 3 × 3 k-points centred on Γ, Gaussian smearing of 0.15 eV extrapolated to zero, and a dipole correction. Sites and saddles were run without spin, unless a test of each found a lower magnetic state. Each site and saddle is converged to 0.03 eV/Å on DFT's own forces, and each saddle's DFT curvature along its path is negative or nearly zero, unless a doubt says otherwise. Forces had an SCF tolerance of 1e-6 eV an atom, which is looser than the default. Each energy had the default, and the program's search for lower electronic states. In a magnetic slab that search keeps the order of the slab's moments.", "r²SCAN+rVV10": "Converged in the same way at its own lattice constant (+0.2%), with a cutoff of 450 eV. Its points began at PBEsol's, and it had no search of its own for other sites or paths.", "RPBE": "Converged in the same way at its own lattice constant (+1.9%), with a cutoff of 420 eV. Its points began at PBEsol's, and it had no search of its own for other sites or paths.", "search": "The learned potential PET-MAD-S v1.6.0, corrected to this case's 10 PBEsol points, proposed the structures. From 6 unlike places it found 2 sites and traced 2 paths between sites, and 4 exchanges with one surface atom, of which DFT followed the lowest if it came within about 0.6 eV of the hops. Every energy here is DFT's, but which sites a saddle joins, and the stability of each point in other directions, rest on that corrected potential. An exchange that DFT didn't follow can still end far below the adatom's lowest site.", "left_out": "The energies have no zero-point or thermal part, and no spin–orbit coupling. The cell is neutral, and the surface has no defects but those named."}, "known_errors": ["Against 87 measured barriers on flat faces, mostly of metals, r²SCAN+rVV10's median error is 26% (0.08 eV), more often too high than too low, which misses our mark of 20%. Between cases that share an adatom or a substrate and differ by over 0.1 eV, it has the right order in 169 of 186 pairs, with a mean error of 47% of the mean difference. The measurements have errors too, and those of different laboratories sometimes differ severalfold. On the 67 that all three have, the median errors are 25% in r²SCAN+rVV10, 26% in PBEsol and 19% in RPBE.", "Against 26 measured adsorption energies of metal atoms, nearly all on metals, r²SCAN+rVV10's median error is 26% (0.53 eV; always guessing the measured median gives 15%), and it binds too strongly in 21. That misses our mark of 10%.", "A harder search from other starts, begun on another potential, was made for 24 random cases of this sort. It changed none of 31 barriers by over 0.03 eV, and 2 more had a value in only one of the searches. Rearranged structures are only met by chance, and it met one over 0.1 eV below the usual search's lowest in 1 of those cases. In one its lowest site was 1.6 eV (20%) higher.", "In 15 random cases on flat metals, two more layers with a finer k-mesh and more vacuum changed barriers by a mean of 0.01 eV (2% of their mean size) and at most 0.03 eV, and adsorption energies by a mean of 0.04 eV (1% or less of their mean size) and at most 0.14 eV. In 1 case the larger cell gave no barrier. In one more the two cells' lowest sites were unlike structures, 2.8 eV apart.", "In 11 random cases on flat metals, a wider cell changed barriers by a mean of 0.01 eV (3% of their mean size) and at most 0.07 eV, and adsorption energies by a mean of 0.04 eV (1% of their mean size) and at most 0.11 eV. In one more the two cells' lowest sites were unlike structures, 1.1 eV apart."], "meanings": "An adsorption energy is from the clean slab and the free atom, and is negative where the atom binds. A barrier for hopping is the highest saddle on the lowest route that was found from the adatom's lowest site to a copy of it, less that site's energy. A structure counts as rearranged, and not as a site, if an atom of the slab has left its place, or if the adatom lies over 2 Å below where it would touch the slab from above (by covalent radii).", "doubts": ["Some of these results are doubtful; see the notes after them."], "energies_eV": {"barrier for hopping, in the easiest direction": {"PBEsol": 0.324, "r²SCAN+rVV10": 0.327, "RPBE": 0.296}, "adsorption energy": {"PBEsol": -8.242, "r²SCAN+rVV10": -7.888, "RPBE": -6.921}}, "agreement_between_methods": ["The barrier for hopping spans 0.031 eV among these 3 methods, or 10% of their mean size.", "The adsorption energy spans 1.321 eV among these 3 methods, or 17% of their mean size.", "They agree on the sign of each energy that more than one of them gives."], "rates_per_second": {"about": "At 25, 100, 250 and 400 °C, for crossing one copy of that saddle from the site that its barrier counts from, by transition-state theory with no tunnelling or recrossing. Every method takes PBEsol's prefactors, which treat the adatom alone, on a held slab, as a quantum harmonic oscillator. The prefactors haven't been checked against measurements, and an error of 0.1 eV in a barrier changes a rate 49-fold at 25 °C and 5.6-fold at 400 °C.", "hopping, in the easiest direction": {"prefactor": "1.8e12, 1.8e12, 1.8e12, 1.8e12 (from vibrations of 2.3, 2.3 and 5.3 THz at the site, and 2.9 and 5.3 THz across the saddle)", "PBEsol": "6.0e6, 7.6e7, 1.4e9, 6.8e9", "r²SCAN+rVV10": "5.4e6, 6.9e7, 1.3e9, 6.4e9", "RPBE": "1.8e7, 1.8e8, 2.5e9, 1.1e10", "fastest_over_slowest": "3.3, 2.6, 2, 1.7"}}, "routes_in_PBEsol": {"barrier for hopping, in the easiest direction": "Routes of this height span the whole plane. On the corrected potential one of them has 2 moves, of 1.5 and 1.5 Å, and advances by (2.7, 0.0) Å."}, "sites_and_saddles_in_PBEsol": {"lowest site": {"place": "an hcp hollow (above an atom of the second layer)", "nearest_neighbours_A": "3 Rh at 2.41", "height_over_the_clean_slab's_outermost_atom_A": 1.84, "most_displaced_atom_of_the_slab": "Rh, by 0.11 Å", "adatom's_Bader_charge_e": 1.24, "adatom's_Hirshfeld_moment_muB": 0.0, "change_in_the_work_function_eV": -1.12, "atoms_around_the_adatom_A": "Hf 0.00 0.00 0.00; Rh -1.42 0.82 -1.77; Rh 0.00 -1.63 -1.77; Rh 1.42 0.82 -1.77; Rh -2.68 -1.55 -1.82; Rh 2.69 -1.55 -1.82; Rh 0.00 3.10 -1.82; Rh 0.00 0.00 -3.98"}, "saddle of the hop": {"energy_over_the_lowest_site_eV": 0.324, "place": "a bridge", "nearest_neighbours_A": "2 Rh at 2.34, 1 Rh at 2.74", "height_over_the_clean_slab's_outermost_atom_A": 1.85, "most_displaced_atom_of_the_slab": "Rh, by 0.14 Å", "adatom's_Bader_charge_e": 1.24, "adatom's_Hirshfeld_moment_muB": 0.0, "change_in_the_work_function_eV": -1.11, "adatom's_rough_share_of_the_motion_along_the_path": 0.91, "atoms_around_the_adatom_A": "Hf 0.00 0.00 0.00; Rh -0.60 1.34 -1.82; Rh 0.86 -1.19 -1.82; Rh -1.85 -1.07 -1.71; Rh 2.14 1.23 -1.76; Rh -3.23 1.25 -1.83; Rh -0.53 -3.42 -1.83; Rh 0.81 0.47 -3.99; Rh 0.82 3.58 -1.85; Rh 3.51 -1.08 -1.85"}, "other site 1": {"energy_over_the_lowest_site_eV": 0.218, "place": "an fcc hollow (above no atom of the second layer)", "nearest_neighbours_A": "2 Rh at 2.41, 1 Rh at 2.42", "height_over_the_clean_slab's_outermost_atom_A": 1.89, "most_displaced_atom_of_the_slab": "Rh, by 0.12 Å", "adatom's_Bader_charge_e": 1.24, "adatom's_Hirshfeld_moment_muB": 0.0, "change_in_the_work_function_eV": -1.13, "atoms_around_the_adatom_A": "Hf 0.00 0.00 0.00; Rh 1.40 -0.81 -1.79; Rh 0.00 1.61 -1.80; Rh -1.40 -0.81 -1.80; Rh 2.69 1.55 -1.86; Rh -2.69 1.55 -1.86; Rh 0.00 -3.11 -1.86"}}, "clean_surface": {"work_function_eV": {"PBEsol": 5.29, "r²SCAN+rVV10": 5.21, "RPBE": 4.95}, "top_layer's_d_band_centre_from_the_Fermi_level_eV": {"PBEsol": {"Rh": -1.87}}, "largest_Hirshfeld_moment_of_an_atom_muB": {"PBEsol": 0.0, "r²SCAN+rVV10": 0.5, "RPBE": 0.0}}, "free_atom": {"moment_muB": {"PBEsol": 2.0, "r²SCAN+rVV10": 2.0, "RPBE": 2.0}}, "notes_on_the_results": {"doubts": ["The clean slab is magnetic in r²SCAN+rVV10 (up to 0.50 μB on an atom), but not in PBEsol and RPBE. That magnetism may be an error of the functional, which its values then carry."]}, "run_times": ["r²SCAN+rVV10 relaxation of a bulk metal in the DFT code (1 atoms): 9 s on 8 vCPUs (AMD EPYC).", "r²SCAN+rVV10 relaxation of a clean slab (64 atoms): 1,197 s on 16 vCPUs (AMD EPYC).", "PBEsol relaxation of a bulk metal in the DFT code (1 atoms): 8 s on 8 vCPUs (AMD EPYC).", "PBEsol relaxation of a clean slab, 2 runs (64 atoms): 31 to 162 s each on 16 vCPUs (AMD EPYC).", "search for sites and paths on the learned potential PET-MAD-S v1.6.0 (65 atoms): 155 s on 8 vCPUs (Intel Xeon).", "PBEsol single points that steer the search in the DFT code, 2 runs (65 atoms): 12 to 16 s each on one H100.", "search for sites and paths on the learned potential PET-MAD-S v1.6.0, corrected to the DFT points so far, 2 runs (65 atoms): 117 to 127 s each on 8 vCPUs (Intel Xeon).", "PBEsol points that settle a minimum, and its search for lower states, in the DFT code, 2 runs (65 atoms): 30 to 39 s each on one H100.", "PBEsol points that settle a saddle, and its search for lower states, in the DFT code (65 atoms): 32 s on one H100.", "PBEsol single point of a clean slab, with the search for lower states, in the DFT code (64 atoms): 168 s on 16 vCPUs (AMD EPYC).", "PBEsol states of a free atom in the DFT code (1 atoms): 22 s on 8 vCPUs (AMD EPYC).", "PBEsol single points for the adatom's vibrations in the DFT code, 2 runs (65 atoms): 23 to 41 s each on one H100.", "r²SCAN+rVV10 single point of a clean slab, with the search for lower states, in the DFT code (64 atoms): 282 s on 16 vCPUs (AMD EPYC).", "r²SCAN+rVV10 states of a free atom in the DFT code (1 atoms): 61 s on 8 vCPUs (AMD EPYC).", "r²SCAN+rVV10 points that settle a minimum, and its search for lower states, in the DFT code, 2 runs (65 atoms): 36 to 38 s each on one H100.", "r²SCAN+rVV10 points that settle a saddle, and its search for lower states, in the DFT code (65 atoms): 48 s on one H100.", "RPBE relaxation of a bulk metal in the DFT code (1 atoms): 8 s on 8 vCPUs (AMD EPYC).", "RPBE relaxation of a clean slab, 2 runs (64 atoms): 42 to 255 s each on 16 vCPUs (AMD EPYC).", "RPBE single point of a clean slab, with the search for lower states, in the DFT code (64 atoms): 211 s on 16 vCPUs (AMD EPYC).", "RPBE states of a free atom in the DFT code (1 atoms): 27 s on 8 vCPUs (AMD EPYC).", "RPBE points that settle a minimum, and its search for lower states, in the DFT code, 2 runs (65 atoms): 30 to 31 s each on one H100.", "RPBE points that settle a saddle, and its search for lower states, in the DFT code (65 atoms): 36 s on one H100."]}